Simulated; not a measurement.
{"formula": "ScNbAs", "space_group": "Pnma", "property": "relaxed structure and formation energy", "method": {"name": "r²SCAN", "program": "dft", "known_error": "On compounds other than oxides and halides in our tests, it missed measured formation enthalpies by 0.06 eV per atom and volumes by 1.6% on average. Its competing phases and elements may have used any of our builds. Put on one zero, their energies agreed within 0.13 meV per atom in nine of ten, but about one magnetic run in fifty ended in another state."}, "notes": ["A learned potential took the relaxation's first steps, and DFT finished it. No distortion of lower symmetry was looked for, except any that an order of spins or orbitals brings, so the crystal may be unstable against one.", "The hull is built from a list of measured and predicted phases of these elements, in the same method. Most of those were relaxed by a learned potential and then loosely by DFT, which in a few left the potential's cell as it was.", "In our tests the cohesive energies of 22 transition metals missed by 0.4 eV per atom on average, and a compound carries its elements' errors in proportion.", "The states at the Fermi level are averaged over about 0.1 eV.", "Our list of phases has no other structure of this formula, so none was compared."], "values": {"formation_energy_eV_per_atom": -1.002, "energy_above_hull_meV_per_atom": 60, "cohesive_energy_eV_per_atom": 5.45, "band_gap_eV": 0.0, "states_at_fermi_level_per_eV_per_atom": 0.41, "unenhanced_sommerfeld_coefficient_mJ_per_K2_per_mol_of_atoms": 0.98, "density_g_per_cm3": 6.43, "volume_Å3_per_atom": 18.31, "magnetic_order": "none", "dimensions_of_bonding": 3, "is_polar": false, "nearest_neighbours_Å": {"Nb–As": 2.64, "Sc–As": 2.79}, "neighbours": {"Sc": "5 As (2 at 2.79, 2 at 2.84 and 1 at 2.99 Å), 6 Nb at 3.07 to 3.48 Å and 4 Sc (2 at 3.38 and 2 at 3.65 Å)", "Nb": "4 As (2 at 2.64, 1 at 2.70 and 1 at 2.77 Å), 2 Nb at 2.74 Å and 6 Sc at 3.07 to 3.48 Å", "As": "4 Nb (2 at 2.64, 1 at 2.70 and 1 at 2.77 Å) and 5 Sc (2 at 2.79, 2 at 2.84 and 1 at 2.99 Å)"}, "lowest_mixture_of_other_formulas": [{"formula": "ScAs", "space_group": "Fm-3m", "share_of_atoms": 0.667, "formation_energy_eV_per_atom": -1.593, "structure_is_from": "the Materials Project"}, {"formula": "Nb", "share_of_atoms": 0.333}], "energy_above_that_mixture_meV_per_atom": 60}, "structure": {"cell": {"a": 7.059, "b": 3.654, "c": 8.52}, "sites": [["Sc", "4c", 0.0462, 0.25, 0.1625], ["Nb", "4c", 0.1287, 0.25, 0.5551], ["As", "4c", 0.2512, 0.25, 0.8556]], "relaxed_in": "r²SCAN", "before_relaxation": {"source": "a calculated one from the Alexandria database", "space_group": "Pnma", "cell": {"a": 7.083, "b": 3.663, "c": 8.543}, "sites": [["Sc", "4c", 0.0461, 0.25, 0.1633], ["Nb", "4c", 0.1293, 0.25, 0.5561], ["As", "4c", 0.2504, 0.25, 0.8567]]}}, "notes_on_the_results": {"notes": ["Through its 5 As, Sc shares edges with 6 Sc and 6 Nb, and corners with 8 Sc (Sc–As–Sc 139 to 140°) and 8 Nb. Through its 4 As, Nb shares edges with 6 Sc and 2 Nb, and corners with 8 Sc and 8 Nb (Nb–As–Nb 88 to 136°).", "The formation energy is relative to hcp Sc (ferromagnetic in r²SCAN, unlike the real metal; the moments lower that metal by about 40 meV per Sc atom), bcc Nb and black As (not its usual form).", "No lower state came from starting with parallel or opposed spins."]}, "run_times": {"relaxation_and_ground_state": ["The learned potential PET-MAD, first guess at the structure, which DFT may not use (12 atoms): 18 s on 4 vCPUs (AMD EPYC).", "r²SCAN single point, 9 runs (12 atoms): from 14 s (40 k-points, spin-polarised) to 36 s (168 k-points, spin-polarised, light settings) on 4 vCPUs (AMD EPYC), summing to 3.8 min.", "r²SCAN single point, 3 runs (spin-polarised, light settings): from 15 s (12 atoms, 168 k-points) to 23 s (24 atoms, 72 k-points) on 16 vCPUs (AMD EPYC), summing to 59 s.", "r²SCAN relaxation (12 atoms, 168 k-points, 5 steps): 11 s on 16 vCPUs (AMD EPYC).", "r²SCAN single point with band energies (12 atoms, 192 k-points, bands at 200 k-points): 14 s on 16 vCPUs (AMD EPYC).", "Together these used 39 vCPU-minutes."]}}